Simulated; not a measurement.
{"property": "capture of carriers at a defect's level", "host": "SiGe, ordered as zinc blende (the real alloy is random)", "formula": "SiGe", "space_group": "F-43m", "defect": "Sb on a site of Si next to a vacancy of Ge", "symbol": "Sb_Si–v_Ge", "level": "(-1/-2)", "method": "Every value is calculated by DFT, and not measured, in our plane-wave PAW DFT code. Each is under its method's name: the screened hybrid HSE06; DD-r²SCAN, which is r²SCAN with a share of 1/ε∞ = 0.081 of unscreened exact exchange; the middle-range hybrid HISS; or plain r²SCAN, whose gap is too narrow. The cell has 216 sites, on r²SCAN's lattice, with a shifted 2×2×2 k-mesh and smooth cutoffs centred on 360 eV (HSE06 and HISS) and 390 eV (DD-r²SCAN and r²SCAN). The defect's runs and the band edges take large frozen cores for Ge. Each charge's start came from a search of many sites, shapes and spins in r²SCAN and HSE06, on an earlier build. HSE06 relaxed those starts. To find two states that a downhill path joins, one charge's structure is then given the other charge and relaxed. Each method relaxed both states at those spins, and followed each along the line through the minima, with closed shells kept unpolarised. Lower electronic states were searched for at both minima's structures, and not at the other points. The points take a looser SCF tolerance than the default, which moved a test's energy by under 0.2 meV. Where the carrier leaves its orbital on the defect, the difference of the two curves is extended as a straight line. Levels have Kumagai and Oba's correction (Phys. Rev. B 89, 195205), and count from that method's own band edges. Cross-sections follow Alkauskas, Yan and Van de Walle (Phys. Rev. B 90, 075202), on each method's anharmonic curves. All take HSE06's electron–phonon coupling with the bands within 26 meV of the edge, uncorrected for the cell's charge, and a point charge's Sommerfeld factor at HSE06's harmonic mean mass. That analysis is by our own code. There is no spin–orbit coupling, dispersion term, vibrational entropy or narrowing of the gap by vibrations.", "lab_check": {"result": "This kind missed most of the marks that were set before it was compared with measurements. Only its levels passed. The figures are HSE06's, mostly for Si, Ge and GaN, and no gate oxide or silicon nitride was checked.", "levels": "Passed in HSE06 and DD-r²SCAN, and missed in the other two. 55 of 57 were found, and missed by 0.13 eV on average (10% of the gap), and by up to 0.67. DD-r²SCAN's missed by 0.13, HISS's by 0.18 and r²SCAN's by 0.28. Differences within a host missed by 0.14 eV, which is 90% of their mean size, though those over 0.2 eV had the right sign in 93% of pairs. The only three in oxides (Ga₂O₃ and ZnO) were all about 0.4 eV too shallow (34 to 71% of their depth). HSE06's gaps of GaN and AlN are 8% too narrow, and the other hybrids' 5 to 16% too wide. Oxides' gaps may be further off.", "relaxation_energies": "Missed. 20 were too large by 0.17 eV on average (53% of the measured mean), as an offset and not a factor, and the other hybrids' were larger still. In GaN about 0.07 eV of that comes from how the measured ones are defined. Changes within a host were good to 28%, and those over 0.1 eV had the right sign in 96% of pairs. Ten phonon energies were 37% too low, largely as they leave out the ions beyond the cell.", "light": "Missed. All 16 energies were too low, by 0.45 eV on average (17%; DD-r²SCAN's missed by 12% and HISS's by 11%) and by up to 1.3 in ZnO, though changes over 0.2 eV within a host all had the right sign. Ten widths in GaN were within 11% on average, but their order was unreliable.", "cross_sections": "Missed badly. 30 of 44 got a value. The 16 that release under three times their relaxation energy were off by a median factor of 10, and by up to 10⁵. The other 14 were off by a median factor of about 6,000, and by up to 10¹⁰ or more, nearly all too low, as were all 7 at attractive centres.", "barriers": "Missed. The cross-sections' own had a value for only 11, which missed by 0.02 eV on average, or as much as their size. Of the 16 classical barriers on the curves, 8 were under 0.1 eV, and the rest were 0.12 to 2.3 eV. So a high barrier or a small cross-section here doesn't show that the real capture is slow."}, "known_error": "A random sample, of 69 levels of 25 defects, was repeated in HSE06 in a cell about twice as large, at one k-point. In gaps over 2 eV the levels moved by 0.3% of the gap on average, the relaxation energies by 1.5% of their mean and the barriers by 5% of theirs. In narrower gaps those were 1.3%, 7% and 27%, the last mostly in a few cases. Cross-sections typically moved under twofold, but at worst by over 10⁵ (in Ge). By the later, fuller set of those repeats, about one in nine distances between the minima, and one in seven Huang–Rhys factors, moved by 10% or more. Searching 26 crossings in all coordinates changed their barriers by about 20% of their mean, and lowered 5 by over 0.1 eV. In a small cell, VASP's HSE06 repeated 172 sums of the two relaxation energies to 0.3% of their mean in the wider gaps, and to 0.5% in the narrower. In one more it ended in another electronic state, and was 55% higher. A barrier that rests on an extended curve is rough. Searching 61 defects again, with three times the random moves, found a lower state at 7 of their 183 stable charges (4%).", "definitions": "Q is the mass-weighted distance along the straight line from the higher charge's minimum (x = 0) to the lower's (x = 1). A charge's relaxation energy is its energy at the other's structure above its own minimum. Its phonon energy is from the cell's curvature along Q about that minimum, and its Huang–Rhys factor counts the phonons in its relaxation. A barrier on the curves is the least classical energy at which the two states meet, with the carrier at its band's edge. Tunnelling or a crossing off the line can make a real activation energy far lower, and a repulsive centre's field adds to it. Marcus's is (released − λ)²/4λ, for the mean relaxation energy λ, where the two are within twofold. A capture is inverted if it releases more than the final charge's relaxation energy. Light's energies are vertical ones, between the level and that band's edge. They're given where they lie in the gap and both charges keep the carrier on the defect, and don't show that it glows. A width is at half height, for a Gaussian. It takes one vibration along the line for all those in the cell, and so is narrower than they would give wherever soft and stiff ones both take part. A cross-section is for direct capture by many phonons alone, into one final structure, and is the coefficient over √(3kT/m), with the density-of-states mass. It leaves out capture through excited or hydrogen-like states, other vibrations, Auger capture and light, so a real one can be far larger. The carrier is taken to be in its band, though many oxides trap holes by themselves. A host's atom between the sites, with an empty site beside it, has sometimes just swung aside by about 1 Å, with its bonds whole. A small v is a vacancy.", "notes_with_values_in_HSE06_unless_they_name_another_method": ["Some of these results are doubtful; see the notes after them."], "band_gap_eV": {"HSE06": 1.09, "DD-r²SCAN": 1.1, "HISS": 1.35, "r²SCAN": 0.77}, "level_above_valence_band_eV": {"HSE06": 0.58, "DD-r²SCAN": 0.58, "HISS": 0.71, "r²SCAN": 0.43}, "distance_between_the_minima_u½Å": {"HSE06": 9.64, "DD-r²SCAN": 9.24, "HISS": 9.54, "r²SCAN": 9.0}, "longest_move_of_an_atom_Å": {"HSE06": 0.65, "DD-r²SCAN": 0.64, "HISS": 0.67, "r²SCAN": 0.61}, "states": [{"charge": -1, "net_spin_μB": 0, "structure_in_HSE06": "One Sb lies between the sites, with 3 Si at 2.77 Å and 3 Ge at 2.93 Å. A 4-fold site of Si is empty, 1.36 Å from the Sb. A 4-fold site of Ge is empty, 1.04 Å from the Sb. The two empty sites are 2.40 Å apart.", "relaxation_energy_eV": {"DD-r²SCAN": 0.02, "HISS": 0.03}, "phonon_energy_meV": {"HSE06": 11, "DD-r²SCAN": 11, "HISS": 11}, "Huang_Rhys_factor": {"DD-r²SCAN": 1.5, "HISS": 2.4}}, {"charge": -2, "net_spin_μB": 1, "structure_in_HSE06": "One Sb lies 0.39 Å from a 4-fold site of Ge, with 3 Si at 2.59 Å. A 4-fold site of Si is empty, 2.01 Å from the Sb.", "relaxation_energy_eV": {"HSE06": 0.29, "DD-r²SCAN": 0.26, "HISS": 0.37, "r²SCAN": 0.22}, "phonon_energy_meV": {"HSE06": 10, "DD-r²SCAN": 9, "HISS": 10}, "Huang_Rhys_factor": {"HSE06": 30.0, "DD-r²SCAN": 27.0, "HISS": 37.0}}], "electron_capture": {"reaction": "Sb_Si–v_Ge(-1) + e⁻ → Sb_Si–v_Ge(-2)", "centre": "repulsive", "energy_released_eV": {"HSE06": 0.51, "DD-r²SCAN": 0.52, "HISS": 0.65, "r²SCAN": 0.34}, "barrier_on_the_curves_eV": {"HSE06": "not found, as the level stops moving", "DD-r²SCAN": "not found, as the level stops moving", "HISS": "not found, as the level stops moving"}, "emitted_light_eV": {"HSE06": 0.23, "DD-r²SCAN": 0.26, "HISS": 0.27, "r²SCAN": 0.12}, "its_width_at_0_K_eV": {"HSE06": 0.05, "DD-r²SCAN": 0.05, "HISS": 0.06}, "absorbed_light_that_frees_the_carrier_eV": {"DD-r²SCAN": 0.54, "HISS": 0.67}, "no_cross_section": "The curves give none."}, "hole_capture": {"reaction": "Sb_Si–v_Ge(-2) + h⁺ → Sb_Si–v_Ge(-1)", "centre": "attractive", "energy_released_eV": {"HSE06": 0.58, "DD-r²SCAN": 0.58, "HISS": 0.71, "r²SCAN": 0.43}, "barrier_rests_on_an_extended_curve_in": "HSE06, DD-r²SCAN and HISS", "barrier_on_the_curves_eV": {"HSE06": "0.1 to 0.2, by where the extension begins", "DD-r²SCAN": "0.1 to 0.3, by where the extension begins", "HISS": "0.1 to 0.5, by where the extension begins"}, "emitted_light_eV": {"DD-r²SCAN": 0.56, "HISS": 0.68}, "absorbed_light_that_frees_the_carrier_eV": {"HSE06": 0.87, "DD-r²SCAN": 0.83, "HISS": 1.08, "r²SCAN": 0.66}, "no_cross_section": "The curves give none."}, "agreement_between_methods": {"the_level_lies": {"in the gap's upper half": "HSE06, DD-r²SCAN, HISS and r²SCAN"}, "the_electron's_capture_is": {"inverted": "DD-r²SCAN and HISS"}, "the_hole's_capture_is": {"inverted": "DD-r²SCAN and HISS"}, "range_of_λ_among_the_hybrids_as_percent_of_its_mean": 37}, "atoms_in_HSE06": {"orbital_that_takes_the_carrier": "By Löwdin's projections at x = 0.33 and one k-point, which can make like atoms differ, it has 15% on Sb1 (mostly s), 14% on Ge3 (mostly p), 6% on Si2 (mostly p), 5% on Ge2 (mostly p) and 5% on Ge1 (mostly p), and 13% on the half of the atoms that is furthest from the defect.", "bonds_and_near_distances_that_change_most_Å_from_-1_to_-2": ["Ge3–Sb1 2.927 → 3.440", "Ge2–Sb1 2.927 → 3.338", "Ge1–Sb1 2.930 → 3.337", "Si1–Sb1 2.766 → 2.589", "Si3–Sb1 2.766 → 2.589", "Si2–Sb1 2.766 → 2.590"], "columns": "atom | place at x = 0, in Å from the defect's middle | move to x = 1, in Å | moments at x = 0 and 1, in μB", "nearest_atoms": ["Sb1 | -0.06 0.06 0.06 | -0.37 0.38 0.37 | 0.00 0.02", "Ge1 | 1.96 -1.96 0.72 | 0.02 0.08 -0.29 | 0.00 0.06", "Ge2 | -0.72 -1.96 -1.96 | 0.29 0.08 -0.02 | 0.00 0.06", "Ge3 | 1.96 0.72 -1.96 | 0.04 -0.26 -0.05 | 0.00 0.29", "Si1 | 0.80 1.92 1.92 | -0.06 0.14 0.16 | 0.00 0.00", "Si2 | -1.92 -0.80 1.92 | -0.14 0.06 0.14 | 0.00 0.01", "Si3 | -1.92 1.92 -0.80 | -0.16 0.14 0.07 | 0.00 0.00"]}, "curves_in_HSE06": {"columns": "x | Q in u½Å | the cell's energy in eV above its own minimum, of Sb_Si–v_Ge(-1) | of Sb_Si–v_Ge(-2). Brackets mark a point that the curve leaves out, as one charge's electrons are changing their state there or before it, and a dash one that wasn't obtained.", "points": ["-1.33 | -12.79 | 2.572 | 3.077", "-0.97 | -9.37 | 1.393 | 1.891", "-0.65 | -6.25 | 0.611 | 1.090", "-0.34 | -3.30 | 0.164 | 0.585", "0.00 | 0.00 | 0.000 | 0.288", "0.17 | 1.61 | 0.034 | 0.229", "0.33 | 3.21 | 0.127 | 0.214", "0.50 | 4.82 | (0.190) | 0.190", "0.67 | 6.43 | (0.118) | 0.102", "0.83 | 8.03 | (0.031) | 0.027", "1.00 | 9.64 | (-0.020) | 0.000", "1.38 | 13.35 | (0.090) | 0.165", "1.72 | 16.62 | (0.506) | 0.616", "2.07 | 20.00 | (1.275) | 1.404", "2.45 | 23.58 | (2.468) | 2.600"]}, "repeats": {"HSE06_in_64_sites_at_one_k_point": {"level_above_valence_band_eV": 0.48, "distance_u½Å": 8.99, "relaxation_energies_eV": [null, 0.48], "barriers_eV": {"electron": 0.1, "hole": "0.1 to 0.4, by where the extension begins"}}}, "host_crystal": {"primitive_cell_Å": ["2.7734 -2.7734 0.0000", "-2.7734 0.0000 -2.7734", "2.7734 2.7734 0.0000"], "supercell_matrix": [[3, 6, 3], [3, 0, 3], [3, 0, -3]], "nearest_image_Å": 16.6, "means_over_directions_in_HSE06": {"optical_permittivity": 12.37, "static_permittivity": 12.4}, "masses_of_one_band_and_valley_in_HSE06": {"electron": {"density_of_states": 0.33, "harmonic_mean": 0.26}, "hole": {"density_of_states": 0.46, "harmonic_mean": 0.16}}}, "notes_on_the_results": {"notes_with_values_in_HSE06_unless_they_name_another_method": ["In Sb_Si–v_Ge(-1), Sb has left its site.", "The search for starts, in HSE06 or r²SCAN, met a state a little under its own lowest Sb_Si–v_Ge(-1), at this charge or another, in which the host had rearranged further or another defect had formed. That state wasn't taken as a start.", "At the other charge's structure Sb_Si–v_Ge(-1) has a lower electronic state than the one whose values are given: by 0.13 eV in DD-r²SCAN (net spin 2 μB) and 0.20 eV in HISS (net spin 0 μB).", "The search for starts, in HSE06 or r²SCAN, met a state well under its own lowest Sb_Si–v_Ge(-2), at this charge or another, in which the host had rearranged further or another defect had formed. That state wasn't taken as a start.", "In Sb_Si–v_Ge(-2) an atom has taken another's site.", "In HSE06, DD-r²SCAN and HISS the level stops moving along the line before it reaches the conduction band. An excited state, which an extended curve may follow, or other motions could still take it there, so this doesn't show that electrons are captured slowly.", "In HSE06, DD-r²SCAN and HISS the carrier changes its orbital on the defect between the minima. The curves keep to one orbital, so barriers beyond that change are less sure.", "In HSE06, DD-r²SCAN and HISS an atom moves by over 0.6 Å, so one straight vibration describes the change only roughly.", "In r²SCAN the two states didn't keep one localised orbital and their own minima along the line, so there are no curves."]}, "run_times": ["HSE06 relaxation and search for lower electronic states in our DFT code, 3 runs (215 atoms): 37 to 85 s each on one H200.", "HSE06 in our DFT code: both charges' relaxations, the points of both curves, and the searches for lower electronic states, 2 runs (63 to 215 atoms): 124 to 422 s each on one H200.", "HSE06 relaxation of the perfect supercell, and band edges in the primitive cell, in our DFT code, 2 runs (64 to 216 atoms): 15 to 20 s each on one H200.", "HSE06 electron–phonon couplings with the band edges in our DFT code (215 atoms): 116 s on one H200.", "DD-r²SCAN in our DFT code: both charges' relaxations, the points of both curves, and the searches for lower electronic states (215 atoms): 710 s on one H200.", "DD-r²SCAN relaxation of the perfect supercell, and band edges in the primitive cell, in our DFT code (216 atoms): 28 s on one H200.", "HISS in our DFT code: both charges' relaxations, the points of both curves, and the searches for lower electronic states (215 atoms): 483 s on one H200.", "HISS relaxation of the perfect supercell, and band edges in the primitive cell, in our DFT code (216 atoms): 24 s on one H200.", "r²SCAN in our DFT code: both charges' relaxations, the points of both curves, and the searches for lower electronic states (215 atoms): 5,019 s on 32 vCPUs (AMD EPYC).", "r²SCAN relaxation of the perfect supercell, and band edges in the primitive cell, in our DFT code (216 atoms): 45 s on 32 vCPUs (AMD EPYC)."]}